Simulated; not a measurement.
{"formula": "C3H8Cl5N2NaO2Os", "space_group": "P-1", "property": "Mössbauer parameters", "of": {"nucleus": "189Os"}, "method": {"name": "r²SCAN+rVV10", "program": "dft", "known_error": "These runs use the DFT code's usual PAW data, as the ground state did."}, "notes": ["The parameters are for atoms at rest. Velocities are for the γ ray of 36.2 keV. The coupling is eQVzz, for the ground level's tabulated quadrupole moment Q of +860 mb (Stone, IAEA, INDC(NDS)-0833, 2021).", "The hyperfine field rests on the calculated magnetic order, leaves out its orbital and dipolar parts, which can be as large, and isn't given as a value. It has hardly been tested at this nucleus, and may be several times off.", "The isomer shift is against a source of ¹⁸⁹Ir, from the density at the nucleus by a straight line that is fitted to the measured shifts of 5 sites. So few sites, none of them in an alloy, make the known error itself unsure, and three of them are complex ions, which we calculated in salts of our own choice. We haven't compared this nucleus's calculated couplings with measured ones.", "Spin–orbit coupling is left out, which can move the gradients at and beside Os. In our tests it moved some heavy elements' by next to nothing, and Bi's in Bi₂Se₃ by over half.", "The gradients are those of the magnetic state, whose order, uneven filling of the orbitals or slight distortion can give a site a gradient or an asymmetry that the structure's symmetry forbids.", "The gradient at Os depends on how its open d shell is filled, which spin–orbit coupling, left out here, can change. In our tests on four salts of Fe with nearly degenerate d orbitals, the splittings were mostly 1.6 to 3 times too large.", "The remaining notes are on the crystal's structure and ground state.", "Without a U, the gap in r²SCAN+rVV10 of a compound with moments on an open d shell can be several times too narrow.", "The magnetic orders were compared without spin–orbit coupling, which is strong on Os, and can change which is lowest.", "r²SCAN+rVV10 can choose the wrong magnetic order, or give one to a crystal that really has none."], "values": {"sites": {"Os": {"isomer_shift_mm_per_s": 0.81, "quadrupole_coupling_mm_per_s": 30.19, "Vzz_1e21_V_per_m2": 42.4, "asymmetry": 0.33, "Vzz_axis": "at 89° to its shortest bond (to N)", "contact_hyperfine_field_T": null}}}, "structure": {"cell": {"a": 6.468, "b": 6.711, "c": 13.463, "alpha": 95.71, "beta": 91.5, "gamma": 95.03}, "sites": [["Na", "2i", 0.248, 0.4515, 0.0217], ["Os", "2i", 0.2586, 0.1953, 0.2649], ["C", "2i", 0.059, 0.2461, 0.5622], ["C", "2i", 0.1211, 0.7299, 0.4922], ["C", "2i", 0.2088, 0.2186, 0.4916], ["O", "2i", 0.0826, 0.7386, 0.9973], ["O", "2i", 0.4584, 0.3516, 0.8912], ["N", "2i", 0.0762, 0.7459, 0.5887], ["N", "2i", 0.1256, 0.2246, 0.3993], ["H", "2i", 0.0764, 0.248, 0.642], ["H", "2i", 0.0988, 0.8419, 0.0536], ["H", "2i", 0.1171, 0.8066, 0.9389], ["H", "2i", 0.1709, 0.7285, 0.6482], ["H", "2i", 0.274, 0.6998, 0.4682], ["H", "2i", 0.3697, 0.1928, 0.5009], ["H", "2i", 0.4489, 0.3974, 0.8252], ["H", "2i", 0.4768, 0.2095, 0.8786], ["Cl", "2i", 0.0272, 0.0225, 0.7985], ["Cl", "2i", 0.0863, 0.4639, 0.2167], ["Cl", "2i", 0.4195, 0.1438, 0.1088], ["Cl", "2i", 0.4344, 0.9375, 0.3171], ["Cl", "2i", 0.4677, 0.5673, 0.6751]], "relaxed_in": "r²SCAN+rVV10", "starting_structure": "a measured one from the Crystallography Open Database"}, "ground_state": {"method": "r²SCAN+rVV10", "program": "dft", "energy_above_hull_meV_per_atom": 174, "magnetic_order": "antiferromagnetic"}, "notes_on_the_results": {"notes": ["At Os the calculation gives a contact hyperfine field of size 52.1 T.", "By Löwdin's projections in the DFT code, Os's d orbitals hold 6.32 electrons, and dxy + dx²−y² − (dxz + dyz)/2 − dz² is +0.59, with z along the axis of Vzz. These counts move charge from anions to cations, so they compare only between sites with like neighbours, and to about 0.03 electron. A positive imbalance makes Vzz more positive, but uneven p orbitals, which aren't counted, often outweigh it."]}, "run_times": {"this_property": ["r²SCAN+rVV10 single point with electric field gradients (88 atoms, 36 k-points, spin-polarised): 50 s on 16 vCPUs (Intel Xeon).", "r²SCAN+rVV10 single point (88 atoms, 36 k-points, spin-polarised): 4.7 min on 16 vCPUs (AMD EPYC).", "Together these used 89 vCPU-minutes."]}}